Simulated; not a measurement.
{"formula": "Ni2B", "space_group": "Fddd", "property": "orbital make-up of the electronic states", "method": {"name": "r²SCAN, with Löwdin's projections of the states", "program": "our DFT code", "known_error": "In our tests on 61 crystals, our DFT code and VASP agreed within 0.05 eV on a centre and 1 point on a share nine times in ten, but another choice of orbitals often changes a share by 10 to 60% of itself, and typically moves a centre by 0.1 eV, or by 0.3 for an early metal's d and 0.7 for a metal's p."}, "notes": ["Our DFT code projects the states on free atoms' orbitals, made orthogonal by Löwdin's method, and our own script averages over energy, so counts and shares are approximate.", "A shell's centre is the mean energy of the middle 80% of its filled states, over all its element's atoms, and its marks are the means around their 10% and 90% points. Its count includes its share of the bonds, so a formally empty shell has one too.", "Energies are from the Fermi level, and states are counted down to −12 eV, or −17 for B 2p. A shell may have gaps between its marks, so its centre is a mean and needn't be a level. Weight in a distant band can pull a mark far out, and the centre too.", "Densities of states are of both spins, and are converged to about 5%, except beside narrow peaks and in dips. Those at the Fermi level are averaged over about 0.1 eV, so beside a steep edge they take in its tail.", "The rest of the states lies in shells that aren't named, such as most elements' outer s, or in no orbital, as between the atoms. Most metals' empty p shells aren't projected on, so their neighbours' counts and shares take in part of that weight."], "values": {"filled_shells": {"Ni 3d": {"electrons_per_atom": 8.8, "centre_eV": -2.33, "lower_mark_eV": -4.6, "upper_mark_eV": -0.6}, "B 2p": {"electrons_per_atom": 2.7, "centre_eV": -5.5, "lower_mark_eV": -9.2, "upper_mark_eV": -2.5}}, "states_at_the_fermi_level_per_eV_per_atom": 0.62, "mean_states_per_eV_per_atom_in_ranges_from_the_fermi_level": {"−1.5 to 0 eV": 1.45, "−0.3 to 0 eV": 0.73, "0 to 0.3 eV": 0.59, "0 to 1.5 eV": 0.35}, "shares_at_the_fermi_level_percent": {"Ni 3d": 79, "B 2p": 14, "the rest": 7}, "states_at_the_fermi_level_per_eV_per_atom_of_its_element": {"Ni 3d": 0.74, "B 2p": 0.27}}, "structure": {"origin_choice": 2, "cell": {"a": 4.061, "b": 7.22, "c": 13.979}, "sites": [["Ni", "16f", 0.125, 0.2893, 0.125], ["Ni", "16g", 0.125, 0.125, 0.541], ["B", "16g", 0.125, 0.125, 0.0009]], "relaxed_in": "r²SCAN", "starting_structure": "a calculated one from the Alexandria database"}, "ground_state": {"method": "r²SCAN", "program": "our DFT code", "energy_above_hull_meV_per_atom": 24, "magnetic_order": "none"}, "notes_on_the_results": {"notes": ["Within 1.5 eV of the Fermi level the density of states, per eV and atom and averaged over about 0.1 eV, is highest (2.04) at −1.25 eV. It stays above half of that from −2.53 to −0.38 eV, which reaches beyond those 1.5 eV. Within 1.5 eV of the Fermi level it is lowest (0.24) at the upper end of that range.", "The remaining notes are on the crystal's structure and ground state.", "The crystal lies 24 meV per atom above another structure of this formula, a measured one (COD 1511265) in space group I4/mcm."]}, "run_times": {"this_property": ["Our DFT code, r²SCAN single point with density of states (12 atoms, 10×10×10 k-mesh, 19×19×19 k-mesh for the density of states): 58 s on 16 vCPUs (AMD EPYC)."]}}